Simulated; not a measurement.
{"formula": "Zr2Ti2GeSi", "space_group": "P4mm", "property": "electric field gradients and quadrupole couplings", "method": {"name": "r²SCAN", "program": "dft", "known_error": "In our tests on 74 crystals, none a known magnet or with a U, 83 quadrupole couplings lay typically 10% from the measured ones, but small ones can be far off, and in four salts with nearly degenerate d orbitals Fe's Mössbauer splittings were mostly 1.6 to 3 times too large."}, "notes": ["The gradients are for atoms at rest. Vzz is the tensor's principal value of largest size. A coupling is the size of eQVzz/h, for the isotope's tabulated quadrupole moment Q (Stone, IAEA, INDC(NDS)-0833, 2021). A site's number counts its element's sites in the structure's order.", "At Zr1, Zr2, Ge and Si, a coarser mesh of k-points may change the gradient by up to a quarter, or by 0.04 × 10²¹ V/m² where it is small.", "The gradients are those of the magnetic state, whose order, uneven filling of the orbitals or slight distortion can give a site a gradient or an asymmetry that the structure's symmetry forbids. Where it makes a site's atoms differ, the largest is given. An NQR line leaves out the hyperfine field of that order, which would split it.", "The remaining notes are on the crystal's structure and ground state.", "r²SCAN can give a metal moments that are too large, or that the real one lacks, and can choose the wrong order."], "caution": "The crystal's structure or ground state is in some doubt; see the notes after the results.", "values": {"sites": {"Zr1": {"Vzz_1e21_V_per_m2": -4.24, "asymmetry": 0.0, "isotope": "91Zr", "quadrupole_coupling_size_MHz": 18.0, "highest_NQR_line_MHz": 5.41}, "Zr2": {"Vzz_1e21_V_per_m2": -5.13, "asymmetry": 0.0, "isotope": "91Zr", "quadrupole_coupling_size_MHz": 21.8, "highest_NQR_line_MHz": 6.55}, "Ti": {"Vzz_1e21_V_per_m2": -1.43, "asymmetry": 0.18, "Vzz_axis": "along c", "isotope": "49Ti", "quadrupole_coupling_size_MHz": 8.53, "highest_NQR_line_MHz": 1.82}, "Ge": {"Vzz_1e21_V_per_m2": -0.75, "asymmetry": 0.0, "isotope": "73Ge", "quadrupole_coupling_size_MHz": 3.56, "highest_NQR_line_MHz": 0.594}, "Si": {"Vzz_1e21_V_per_m2": -0.61, "asymmetry": 0.0}}}, "structure": {"cell": {"a": 3.823, "c": 7.384}, "sites": [["Zr", "1a", 0, 0, 0], ["Zr", "1b", 0.5, 0.5, 0.2823], ["Ti", "2c", 0.5, 0, 0.6472], ["Ge", "1a", 0, 0, 0.3857], ["Si", "1b", 0.5, 0.5, 0.9016]], "relaxed_in": "r²SCAN", "starting_structure": "a calculated one from the Open Quantum Materials Database"}, "ground_state": {"method": "r²SCAN", "program": "dft", "energy_above_hull_meV_per_atom": 16, "magnetic_order": "ferromagnetic", "kind_of_order_is_decided_in_this_method": false}, "notes_on_the_results": {"notes": ["The remaining notes are on the crystal's structure and ground state.", "The magnetic order is undecided, since the lowest states are too close to rank with confidence."]}, "run_times": {"this_property": ["r²SCAN single point with electric field gradients, 2 runs (6 atoms, spin-polarised): 29 s (1,728 k-points) and 57 s (3,584 k-points) on 16 vCPUs (AMD EPYC)."]}}